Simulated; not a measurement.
{"formula": "Ca2Cu4GeSb3", "space_group": "P-4m2", "property": "relaxed structure and formation energy", "method": {"name": "r²SCAN", "program": "dft", "known_error": "On compounds other than oxides and halides in our tests, it missed measured formation enthalpies by 0.06 eV per atom and volumes by 1.6% on average. Its competing phases and elements may have used any of our builds. Put on one zero, their energies agreed within 0.13 meV per atom in nine of ten, but about one magnetic run in fifty ended in another state."}, "notes": ["A learned potential took the relaxation's first steps, and DFT finished it. No distortion of lower symmetry was looked for, except any that an order of spins or orbitals brings, so the crystal may be unstable against one.", "The values with spin–orbit coupling rest on a further run, with no atom moved. All the others leave it out.", "The hull is built from a list of measured and predicted phases of these elements, in the same method. Most of those were relaxed by a learned potential and then loosely by DFT, which in a few left the potential's cell as it was.", "In our tests the cohesive energies of 22 transition metals missed by 0.4 eV per atom on average, and a compound carries its elements' errors in proportion.", "The states at the Fermi level are averaged over about 0.1 eV.", "A label such as Cu1 counts that element's sites, in the structure's order.", "Our list of phases has no other structure of this formula, so none was compared."], "structure": {"cell": {"a": 4.313, "c": 10.925}, "sites": [["Ca", "2g", 0, 0.5, 0.2462], ["Cu", "1a", 0, 0, 0], ["Cu", "1b", 0.5, 0.5, 0], ["Cu", "2g", 0, 0.5, 0.6323], ["Ge", "1c", 0.5, 0.5, 0.5], ["Sb", "1d", 0, 0, 0.5], ["Sb", "2g", 0, 0.5, 0.8635]], "relaxed_in": "r²SCAN", "before_relaxation": {"source": "a calculated one from the Alexandria database", "space_group": "P-4m2", "cell": {"a": 4.33, "c": 11.107}, "sites": [["Ca", "2g", 0, 0.5, 0.245], ["Cu", "1a", 0, 0, 0], ["Cu", "1b", 0.5, 0.5, 0], ["Cu", "2g", 0, 0.5, 0.6346], ["Ge", "1c", 0.5, 0.5, 0.5], ["Sb", "1d", 0, 0, 0.5], ["Sb", "2g", 0, 0.5, 0.8633]]}}, "values": {"formation_energy_eV_per_atom": -0.435, "energy_above_hull_meV_per_atom": 40, "cohesive_energy_eV_per_atom": 3.56, "band_gap_eV": 0.0, "states_at_fermi_level_per_eV_per_atom": 0.29, "unenhanced_sommerfeld_coefficient_mJ_per_K2_per_mol_of_atoms": 0.69, "density_g_per_cm3": 6.31, "volume_Å3_per_atom": 20.32, "magnetic_order": "none", "formation_energy_with_spin_orbit_eV_per_atom": -0.434, "band_gap_with_spin_orbit_eV": 0.0, "states_at_fermi_level_with_spin_orbit_per_eV_per_atom": 0.28, "dimensions_of_bonding": 3, "is_polar": false, "nearest_neighbours_Å": {"Cu–Sb": 2.53, "Cu–Ge": 2.6, "Ca–Sb": 3.28}, "neighbours": {"Ca": "6 Sb (4 at 3.28 and 2 at 3.51 Å), 8 Cu (4 at 3.33 and 4 at 3.45 Å) and 2 Ge at 3.51 Å [1 more Sb at 4.18 Å]", "Cu1 and Cu2": "4 Sb at 2.62 Å, 4 Cu at 3.05 Å and 4 Ca at 3.45 Å", "Cu3": "3 Sb (1 at 2.53 and 2 at 2.60 Å), 2 Ge at 2.60 Å and 4 Ca at 3.33 Å", "Ge": "4 Cu at 2.60 Å, 4 Sb at 3.05 Å and 4 Ca at 3.51 Å [distorted cuboctahedron]", "Sb1": "4 Cu at 2.60 Å, 4 Ge at 3.05 Å and 4 Ca at 3.51 Å [distorted cuboctahedron]", "Sb2": "5 Cu (1 at 2.53 and 4 at 2.62 Å) and 4 Ca at 3.28 Å"}, "lowest_mixture_of_other_formulas": [{"formula": "CaCuSb", "space_group": "P6_3/mmc", "share_of_atoms": 0.6, "formation_energy_eV_per_atom": -0.791, "structure_is_from": "the Materials Project"}, {"formula": "Cu", "share_of_atoms": 0.2}, {"formula": "Ge", "share_of_atoms": 0.1}, {"formula": "Sb", "share_of_atoms": 0.1}], "energy_above_that_mixture_meV_per_atom": 40}, "notes_on_the_results": {"notes": ["The formation energy is relative to fcc Ca, fcc Cu, diamond Ge and rhombohedral Sb.", "No lower state came from starting with parallel spins."]}, "run_times": {"relaxation_and_ground_state": ["The learned potential PET-MAD, first guess at the structure, which DFT may not use (10 atoms): 12 s on 4 vCPUs (AMD EPYC).", "r²SCAN single point, 5 runs (10 atoms): from 15 s (192 k-points, light settings) to 30 s (432 k-points) on 4 vCPUs (AMD EPYC), summing to 1.9 min.", "r²SCAN relaxation (10 atoms, 196 k-points, 4 steps): 13 s on 16 vCPUs (AMD EPYC).", "r²SCAN single point with band energies (10 atoms, 256 k-points, bands at 121 k-points): 16 s on 16 vCPUs (AMD EPYC).", "r²SCAN single point with density of states (10 atoms, 147 k-points, 1,176-point k-mesh for the density of states): 15 s on 16 vCPUs (AMD EPYC).", "r²SCAN+SOC single point with density of states (10 atoms, 147 k-points, 1,176-point k-mesh for the density of states): 44 s on 16 vCPUs (AMD EPYC).", "Together these used 32 vCPU-minutes."]}}